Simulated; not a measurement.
{"formula": "C15H8Br2N2", "space_group": "P-1", "property": "band gap under pressure", "method": {"name": "r²SCAN+rVV10, from cells of slightly less and more volume with the shape and atoms relaxed, at 0 K", "program": "dft", "known_error": "In our tests of r²SCAN on nine mostly stiff crystals without moments, the gap's dE/d ln V was on average 1.0 eV from the measured one and its dE/dP 7 meV per GPa, though a soft crystal's error per GPa can be many times that."}, "notes": ["Its molecules, chains or layers are only weakly bound to one another, so the modulus, and any slope per GPa, is rough.", "The remaining notes are on the crystal's structure and ground state.", "In a crystal of molecules, the gap in r²SCAN+rVV10 was typically 35 to 45% narrower than by G₀W₀ in our tests."], "structure": {"cell": {"a": 7.033, "b": 7.46, "c": 14.427, "alpha": 102.45, "beta": 97.32, "gamma": 115.15}, "sites": [["C", "2i", 0.0094, 0.2683, 0.4868], ["C", "2i", 0.0425, 0.4816, 0.7819], ["C", "2i", 0.0492, 0.2643, 0.3937], ["C", "2i", 0.0949, 0.7204, 0.6804], ["C", "2i", 0.1332, 0.6914, 0.7771], ["C", "2i", 0.1495, 0.2545, 0.5583], ["C", "2i", 0.193, 0.8593, 0.8692], ["C", "2i", 0.2045, 0.8224, 0.9601], ["C", "2i", 0.2345, 0.0569, 0.8646], ["C", "2i", 0.2296, 0.2453, 0.3726], ["C", "2i", 0.2594, 0.9805, 0.0458], ["C", "2i", 0.2872, 0.2154, 0.9493], ["C", "2i", 0.3009, 0.1757, 0.0388], ["C", "2i", 0.3274, 0.2351, 0.5353], ["C", "2i", 0.3694, 0.2303, 0.4436], ["H", "2i", 0.1312, 0.7181, 0.497], ["H", "2i", 0.1195, 0.2561, 0.6302], ["H", "2i", 0.1702, 0.6687, 0.9647], ["H", "2i", 0.2236, 0.0889, 0.7948], ["H", "2i", 0.2681, 0.9509, 0.1161], ["H", "2i", 0.2603, 0.2418, 0.3008], ["H", "2i", 0.3146, 0.3671, 0.945], ["H", "2i", 0.5083, 0.2153, 0.4267], ["N", "2i", 0.0314, 0.6887, 0.2166], ["N", "2i", 0.28, 0.7329, 0.7034], ["Br", "2i", 0.3791, 0.3982, 0.1537], ["Br", "2i", 0.4812, 0.7876, 0.3686]], "relaxed_in": "r²SCAN+rVV10", "starting_structure": "a measured one from the Crystallography Open Database"}, "values": {"gap_slope_with_pressure_meV_per_GPa": -221, "gap_slope_with_log_volume_eV": 2.01, "least_direct_gap_slope_with_log_volume_eV": 1.97, "hydrostatic_bulk_modulus_GPa": 9.1}, "ground_state": {"method": "r²SCAN+rVV10", "program": "dft", "energy_above_hull_meV_per_atom": 427, "band_gap_eV": 2.48, "magnetic_order": "none"}, "notes_on_the_results": {"notes": ["With 2% less and more volume (steps of 0.02 in ln V), and the shape and atoms relaxed, the pressure changes by +0.20 and −0.17 GPa, which is a bulk modulus of 9.1 GPa. Each 1% of volume changes a by 0.22%, b by 0.27% and c by 0.23%, and the angles too.", "The r²SCAN+rVV10 gap changes by −40 meV when squeezed and by +41 meV when stretched, so dE/d ln V is 2.01 eV and dE/dP is −220.7 meV per GPa.", "The least direct gap changes by −39 meV when squeezed and by +40 meV when stretched, so its dE/d ln V is 1.97 eV and its dE/dP is −215.9 meV per GPa.", "The remaining notes are on the crystal's structure and ground state.", "Its volume ends 8% smaller than in the measured structure from which it began. The calculation leaves out thermal and zero-point expansion."]}, "run_times": {"this_property": ["r²SCAN+rVV10 relaxation in a fixed cell, 11 runs (54 atoms, 72 k-points): from 27 s (1 step) to 3.0 min (10 steps) on 16 vCPUs (Intel Xeon), summing to 18 min.", "r²SCAN+rVV10 single point with band energies, 3 runs (54 atoms, 18 k-points, bands at 37 k-points): 20 to 27 s each on 16 vCPUs (Intel Xeon), summing to 72 s.", "Together these used 5.1 vCPU-hours."]}}